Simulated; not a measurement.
{"formula": "Rb4AuO", "space_group": "Cmcm", "property": "plasma frequency and Fermi velocity", "method": {"name": "r²SCAN+rVV10", "program": "The DFT code and BoltzTraP2 26.3.1", "known_error": "In our tests on 28 metals, its plasma frequencies missed the measured ones by 13% in the median and were mostly too high, most of all in the magnets Fe and FeSn, at 1.7 and 2.6 times the measured."}, "notes": ["BoltzTraP2 interpolated the bands from 565 irreducible k-points. The sums over the Fermi surface are at 300 K, without spin–orbit coupling. The plasma frequency is Drude's, unscreened. All electrons are taken to have one mean free path λ, which isn't calculated. Correlations that make electrons heavier are left out."], "values": {"plasma_frequency_eV": 1.62, "rms_fermi_velocity_1e5_m_per_s": 4.5, "resistivity_times_mean_free_path_1e-16_ohm_m2": 86.6, "lowest_plasma_frequency_eV": 0.87, "highest_plasma_frequency_eV": 2.13, "resistivity_times_mean_free_path_along_best_axis_1e-16_ohm_m2": 50.0, "resistivity_times_mean_free_path_along_worst_axis_1e-16_ohm_m2": 291}, "structure": {"cell": {"a": 5.386, "b": 23.783, "c": 7.639}, "sites": [["Rb", "4a", 0, 0, 0], ["Rb", "4c", 0, 0.4269, 0.25], ["Rb", "8f", 0, 0.1603, 0.0053], ["Au", "4c", 0, 0.5773, 0.25], ["O", "4c", 0, 0.9118, 0.25]], "relaxed_in": "r²SCAN+rVV10", "starting_structure": "a calculated one from the Alexandria database"}, "ground_state": {"method": "r²SCAN+rVV10", "program": "dft", "energy_above_hull_meV_per_atom": 18, "magnetic_order": "none"}, "notes_on_the_results": {"notes": ["The plasma frequency is 2.13 eV along c, 1.61 along a and 0.87 along b, with a root mean square of 1.62. On their own k-mesh, these sums have 0.20 states per eV and atom at the Fermi level.", "The resistivity times λ is 50.0 × 10⁻¹⁶ Ω m² along c, 89.4 along a and 291 along b, with a harmonic mean of 86.6.", "The remaining notes are on the crystal's structure and ground state.", "The crystal's relaxation began in space group Cmc2_1 with 12 atoms in the primitive cell, and ended within 0.03 Å of the higher symmetry of space group Cmcm."]}, "run_times": {"this_property": ["r²SCAN+rVV10 single point with band energies, 7 runs (12 atoms, 135 k-points): from 12 s (bands at 40 k-points) to 85 s (bands at 320 k-points) on 16 vCPUs, summing to 3.6 min.", "BoltzTraP2, band interpolation and Boltzmann transport, 4 runs (12 atoms, 4 bands): from 2 s (40 irreducible k-points) to 3 s (565 irreducible k-points) on 4 vCPUs (AMD EPYC), summing to 9 s.", "Together these used 58 vCPU-minutes."]}}